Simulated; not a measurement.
{"formula": "Y2MnC2", "space_group": "Pnma", "property": "electric field gradients and quadrupole couplings", "method": {"name": "r²SCAN", "program": "dft", "known_error": "In our tests on 74 crystals, none a known magnet or with a U, 83 quadrupole couplings lay typically 10% from the measured ones, but small ones can be far off, and in four salts with nearly degenerate d orbitals Fe's Mössbauer splittings were mostly 1.6 to 3 times too large."}, "notes": ["The gradients are for atoms at rest. Vzz is the tensor's principal value of largest size. A coupling is the size of eQVzz/h, for the isotope's tabulated quadrupole moment Q (Stone, IAEA, INDC(NDS)-0833, 2021). A site's number counts its element's sites in the structure's order.", "The gradients are those of the magnetic state, whose order, uneven filling of the orbitals or slight distortion can give a site a gradient or an asymmetry that the structure's symmetry forbids. Where it makes a site's atoms differ, the largest is given. An NQR line leaves out the hyperfine field of that order, which would split it.", "The remaining notes are on the crystal's structure and ground state.", "r²SCAN can give a metal moments that are too large, or that the real one lacks, and can choose the wrong order."], "caution": "Some of these results are doubtful; see the notes after them.", "structure": {"cell": {"a": 6.333, "b": 5.039, "c": 9.783}, "sites": [["Y", "4c", 0.0299, 0.25, 0.217], ["Y", "4c", 0.1844, 0.25, 0.5559], ["Mn", "4c", 0.2293, 0.25, 0.8561], ["C", "4c", 0.3044, 0.25, 0.033], ["C", "4c", 0.4638, 0.25, 0.7399]], "relaxed_in": "r²SCAN", "starting_structure": "a guess, made by putting other elements into another crystal's structure, and relaxing or resizing it with learned potentials"}, "values": {"sites": {"Y1": {"Vzz_1e21_V_per_m2": -13.1, "asymmetry": 0.93}, "Y2": {"Vzz_1e21_V_per_m2": 5.07, "asymmetry": 0.23}, "Mn": {"Vzz_1e21_V_per_m2": -5.01, "asymmetry": 0.05, "Vzz_axis": "at 25° to its shortest bond (to C)", "isotope": "55Mn", "quadrupole_coupling_size_MHz": 40.0, "highest_NQR_line_MHz": 12.0}, "C1": {"Vzz_1e21_V_per_m2": -1.67, "asymmetry": 0.23}, "C2": {"Vzz_1e21_V_per_m2": -1.73, "asymmetry": 0.63}}}, "ground_state": {"method": "r²SCAN", "program": "dft", "energy_above_hull_meV_per_atom": 24, "magnetic_order": "antiferromagnetic"}, "notes_on_the_results": {"notes": ["Among the atoms of Mn, Vzz lies along 2 different directions.", "By Löwdin's projections, Mn's d orbitals hold 5.73 electrons, and dxy + dx²−y² − (dxz + dyz)/2 − dz² is +0.24, with z along the axis of Vzz. These counts move charge from anions to cations, so they compare only between sites with like neighbours, and to about 0.03 electron. A positive imbalance makes Vzz more positive, but uneven p orbitals, which aren't counted, often outweigh it.", "At Y1, Y2, C1 and C2, a coarser mesh of k-points may change the gradient by up to a quarter, or by 0.04 × 10²¹ V/m² where it is small.", "Where the asymmetry is near 1, Vzz's sign and axis say little."]}, "run_times": {"this_property": ["r²SCAN single point with electric field gradients, with its SCF unconverged, 2 runs (20 atoms, 630 k-points, spin-polarised): 14 to 27 min each on 16 vCPUs (AMD EPYC).", "r²SCAN single point with electric field gradients (20 atoms, 630 k-points, spin-polarised): 7.1 min on 32 vCPUs (AMD EPYC).", "r²SCAN single point with electric field gradients (20 atoms, 288 k-points, spin-polarised): 2.7 min on 16 vCPUs (AMD EPYC).", "r²SCAN single point (20 atoms, 288 k-points, spin-polarised): 3.2 min on 16 vCPUs (AMD EPYC).", "Together these used 16 vCPU-hours."]}}